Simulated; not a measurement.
{"series": "abstraction by a radical, as the reaction changes (crystal: InN; face: (0001)-2×2 with N adatoms; cover of the other sites: H; at a surface N adatom)", "what_changes": "the reaction", "about": "These values are gathered from the members' own records, and the series may have further members that aren't given here. A pair of members is compared in the methods that have both. The methods disagree on it if two put it in opposite orders, each by more than any stated margin, and it's otherwise too close to tell if one is within that margin. Signs are counted likewise. A percentage is null where the mean size is within the margin. Agreement between methods doesn't show that they're right.", "quantities": [{"quantity": "the barrier from the lowest earlier minimum on the surface to the saddle, in eV", "methods_and_checks": ["Plane-wave PAW DFT on slabs in the DFT code, with no zero-point terms. A learned potential proposed the structures, r²SCAN+rVV10 converged them, and any other method is a single point on those. This sort of step missed our check against measurements. Against 3 measured activation energies for an H atom to take hydrogen from silicon or diamond, with zero-point terms added and the lowest of our mechanisms for each, r²SCAN+rVV10 was off by 0.15 eV on average (131% of their mean size), and too low in each. Most of that error is diamond's, as silicon has almost no barrier. RPBE has no dispersion term, so can put a state that dispersion binds, as it does a large adsorbed molecule, far too high. The methods' agreement is therefore also counted without it."], "members": [{"member": "CH₃(g) + H* → CH₄(g)", "note": "Its own record lists a doubt. It counts from the gas bound at another site.", "r²SCAN+rVV10": 1.15, "HSE06-D3(BJ)": 1.3, "rev-vdW-DF2": 0.92, "RPBE": 0.78}, {"member": "H(g) + H* → H₂(g)", "r²SCAN+rVV10": 0.23, "HSE06-D3(BJ)": 0.36, "rev-vdW-DF2": 0.09, "RPBE": 0.12}, {"member": "NH₂(g) + H* → NH₃(g)", "note": "Its own record lists a doubt.", "r²SCAN+rVV10": 0.52, "HSE06-D3(BJ)": 0.44, "rev-vdW-DF2": 0.47, "RPBE": 0.41}], "agreement": {"margin": 0.03, "all methods but RPBE": {"on_each_member's_sign": {"agree": 3, "disagree": 0}, "on_each_pair's_order": {"agree": 3, "disagree": 0}}, "all methods": {"on_each_member's_sign": {"agree": 3, "disagree": 0}, "on_each_pair's_order": {"agree": 3, "disagree": 0}}, "HSE06-D3(BJ) against r²SCAN+rVV10": {"on_each_member's_sign": {"agree": 3, "disagree": 0}, "on_each_pair's_order": {"agree": 3, "disagree": 0}, "mean_difference": 0.0667, "mean_absolute_difference_as_percent_of_the_mean_size": 18.9, "mean_absolute_difference_in_changes_between_members_as_percent_of_their_mean_size": 25.0}, "rev-vdW-DF2 against r²SCAN+rVV10": {"on_each_member's_sign": {"agree": 3, "disagree": 0}, "on_each_pair's_order": {"agree": 3, "disagree": 0}, "mean_difference": -0.14, "mean_absolute_difference_as_percent_of_the_mean_size": 22.1, "mean_absolute_difference_in_changes_between_members_as_percent_of_their_mean_size": 19.6}, "RPBE against r²SCAN+rVV10": {"on_each_member's_sign": {"agree": 3, "disagree": 0}, "on_each_pair's_order": {"agree": 3, "disagree": 0}, "mean_difference": -0.197, "mean_absolute_difference_as_percent_of_the_mean_size": 31.1, "mean_absolute_difference_in_changes_between_members_as_percent_of_their_mean_size": 28.3}}}, {"quantity": "the largest rise on the whole way from the reactants to the products, any desorption included, in eV", "methods_and_checks": ["Plane-wave PAW DFT on slabs in the DFT code, with no zero-point terms. A learned potential proposed the structures, r²SCAN+rVV10 converged them, and any other method is a single point on those. This sort of step missed our check against measurements. Against 3 measured activation energies for an H atom to take hydrogen from silicon or diamond, with zero-point terms added and the lowest of our mechanisms for each, r²SCAN+rVV10 was off by 0.15 eV on average (131% of their mean size), and too low in each. Most of that error is diamond's, as silicon has almost no barrier. RPBE has no dispersion term, so can put a state that dispersion binds, as it does a large adsorbed molecule, far too high. The methods' agreement is therefore also counted without it."], "members": [{"member": "CH₃(g) + H* → CH₄(g)", "note": "Its own record lists a doubt. It counts from the gas bound at another site.", "r²SCAN+rVV10": 1.15, "HSE06-D3(BJ)": 1.3, "rev-vdW-DF2": 0.92, "RPBE": 0.78}, {"member": "H(g) + H* → H₂(g)", "r²SCAN+rVV10": 0.23, "HSE06-D3(BJ)": 0.38, "rev-vdW-DF2": 0.09, "RPBE": 0.17}, {"member": "NH₂(g) + H* → NH₃(g)", "note": "Its own record lists a doubt.", "r²SCAN+rVV10": 1.35, "HSE06-D3(BJ)": 1.36, "rev-vdW-DF2": 1.11, "RPBE": 0.63}], "agreement": {"margin": 0.03, "all methods but RPBE": {"on_each_member's_sign": {"agree": 3, "disagree": 0}, "on_each_pair's_order": {"agree": 3, "disagree": 0}}, "all methods": {"on_each_member's_sign": {"agree": 3, "disagree": 0}, "on_each_pair's_order": {"agree": 2, "disagree": 1}}, "HSE06-D3(BJ) against r²SCAN+rVV10": {"on_each_member's_sign": {"agree": 3, "disagree": 0}, "on_each_pair's_order": {"agree": 3, "disagree": 0}, "mean_difference": 0.103, "mean_absolute_difference_as_percent_of_the_mean_size": 11.4, "mean_absolute_difference_in_changes_between_members_as_percent_of_their_mean_size": 12.5}, "rev-vdW-DF2 against r²SCAN+rVV10": {"on_each_member's_sign": {"agree": 3, "disagree": 0}, "on_each_pair's_order": {"agree": 3, "disagree": 0}, "mean_difference": -0.203, "mean_absolute_difference_as_percent_of_the_mean_size": 22.3, "mean_absolute_difference_in_changes_between_members_as_percent_of_their_mean_size": 8.9}, "RPBE against r²SCAN+rVV10": {"on_each_member's_sign": {"agree": 3, "disagree": 0}, "on_each_pair's_order": {"agree": 2, "disagree": 1}, "mean_difference": -0.383, "mean_absolute_difference_as_percent_of_the_mean_size": 42.1, "mean_absolute_difference_in_changes_between_members_as_percent_of_their_mean_size": 58.9}}}, {"quantity": "the saddle's energy from the gas, in eV", "methods_and_checks": ["Plane-wave PAW DFT on slabs in the DFT code, with no zero-point terms. A learned potential proposed the structures, r²SCAN+rVV10 converged them, and any other method is a single point on those. This sort of step missed our check against measurements. Against 3 measured activation energies for an H atom to take hydrogen from silicon or diamond, with zero-point terms added and the lowest of our mechanisms for each, r²SCAN+rVV10 was off by 0.15 eV on average (131% of their mean size), and too low in each. Most of that error is diamond's, as silicon has almost no barrier. RPBE has no dispersion term, so can put a state that dispersion binds, as it does a large adsorbed molecule, far too high. The methods' agreement is therefore also counted without it."], "members": [{"member": "CH₃(g) + H* → CH₄(g)", "note": "Its own record lists a doubt.", "r²SCAN+rVV10": 0.3, "HSE06-D3(BJ)": 0.31, "rev-vdW-DF2": 0.11, "RPBE": 0.31}, {"member": "H(g) + H* → H₂(g)", "r²SCAN+rVV10": 0.17, "HSE06-D3(BJ)": 0.38, "rev-vdW-DF2": 0.02, "RPBE": 0.17}, {"member": "NH₂(g) + H* → NH₃(g)", "note": "Its own record lists a doubt.", "r²SCAN+rVV10": -0.89, "HSE06-D3(BJ)": -0.92, "rev-vdW-DF2": -0.84, "RPBE": -0.43}], "agreement": {"margin": 0.03, "all methods but RPBE": {"on_each_member's_sign": {"agree": 2, "disagree": 0, "too_close_to_tell": 1}, "on_each_pair's_order": {"agree": 2, "disagree": 1}}, "all methods": {"on_each_member's_sign": {"agree": 2, "disagree": 0, "too_close_to_tell": 1}, "on_each_pair's_order": {"agree": 2, "disagree": 1}}, "HSE06-D3(BJ) against r²SCAN+rVV10": {"on_each_member's_sign": {"agree": 3, "disagree": 0}, "on_each_pair's_order": {"agree": 2, "disagree": 1}, "mean_difference": 0.0633, "mean_absolute_difference_as_percent_of_the_mean_size": 18.4, "mean_absolute_difference_in_changes_between_members_as_percent_of_their_mean_size": 20.2}, "rev-vdW-DF2 against r²SCAN+rVV10": {"on_each_member's_sign": {"agree": 2, "disagree": 0, "too_close_to_tell": 1}, "on_each_pair's_order": {"agree": 3, "disagree": 0}, "mean_difference": -0.0967, "mean_absolute_difference_as_percent_of_the_mean_size": 28.7, "mean_absolute_difference_in_changes_between_members_as_percent_of_their_mean_size": 20.2}, "RPBE against r²SCAN+rVV10": {"on_each_member's_sign": {"agree": 3, "disagree": 0}, "on_each_pair's_order": {"agree": 3, "disagree": 0}, "mean_difference": 0.157, "mean_absolute_difference_as_percent_of_the_mean_size": 34.6, "mean_absolute_difference_in_changes_between_members_as_percent_of_their_mean_size": 38.7}}}, {"quantity": "the adsorption energy, in eV", "methods_and_checks": ["Plane-wave PAW DFT on slabs in the DFT code, with no zero-point terms. A learned potential proposed the structures, r²SCAN+rVV10 converged them, and any other method is a single point on those. This sort of step missed our check against measurements. Against 3 measured activation energies for an H atom to take hydrogen from silicon or diamond, with zero-point terms added and the lowest of our mechanisms for each, r²SCAN+rVV10 was off by 0.15 eV on average (131% of their mean size), and too low in each. Most of that error is diamond's, as silicon has almost no barrier. RPBE has no dispersion term, so can put a state that dispersion binds, as it does a large adsorbed molecule, far too high. The methods' agreement is therefore also counted without it."], "members": [{"member": "CH₃(g) + H* → CH₄(g)", "note": "Its own record lists a doubt. In its adsorbed state the surface is already a radical, so the gas has begun to react.", "r²SCAN+rVV10": -0.85, "HSE06-D3(BJ)": -0.98, "rev-vdW-DF2": -0.81, "RPBE": -0.47}, {"member": "H(g) + H* → H₂(g)", "r²SCAN+rVV10": -0.06, "HSE06-D3(BJ)": 0.02, "rev-vdW-DF2": -0.08, "RPBE": 0.05}, {"member": "NH₂(g) + H* → NH₃(g)", "note": "Its own record lists a doubt. In its adsorbed state the surface is already a radical, so the gas has begun to react.", "r²SCAN+rVV10": -1.4, "HSE06-D3(BJ)": -1.35, "rev-vdW-DF2": -1.31, "RPBE": -0.83}], "agreement": {"margin": 0.03, "all methods but RPBE": {"on_each_member's_sign": {"agree": 2, "disagree": 0, "too_close_to_tell": 1}, "on_each_pair's_order": {"agree": 3, "disagree": 0}}, "all methods": {"on_each_member's_sign": {"agree": 2, "disagree": 1}, "on_each_pair's_order": {"agree": 3, "disagree": 0}}, "HSE06-D3(BJ) against r²SCAN+rVV10": {"on_each_member's_sign": {"agree": 2, "disagree": 0, "too_close_to_tell": 1}, "on_each_pair's_order": {"agree": 3, "disagree": 0}, "mean_difference": 0.0, "mean_absolute_difference_as_percent_of_the_mean_size": 11.3, "mean_absolute_difference_in_changes_between_members_as_percent_of_their_mean_size": 15.7}, "rev-vdW-DF2 against r²SCAN+rVV10": {"on_each_member's_sign": {"agree": 3, "disagree": 0}, "on_each_pair's_order": {"agree": 3, "disagree": 0}, "mean_difference": 0.0367, "mean_absolute_difference_as_percent_of_the_mean_size": 6.5, "mean_absolute_difference_in_changes_between_members_as_percent_of_their_mean_size": 8.2}, "RPBE against r²SCAN+rVV10": {"on_each_member's_sign": {"agree": 2, "disagree": 1}, "on_each_pair's_order": {"agree": 3, "disagree": 0}, "mean_difference": 0.353, "mean_absolute_difference_as_percent_of_the_mean_size": 45.9, "mean_absolute_difference_in_changes_between_members_as_percent_of_their_mean_size": 34.3}}}, {"quantity": "the reaction energy, in eV", "methods_and_checks": ["Plane-wave PAW DFT on slabs in the DFT code, with no zero-point terms. A learned potential proposed the structures, r²SCAN+rVV10 converged them, and any other method is a single point on those. This sort of step missed our check against measurements. Against 3 measured activation energies for an H atom to take hydrogen from silicon or diamond, with zero-point terms added and the lowest of our mechanisms for each, r²SCAN+rVV10 was off by 0.15 eV on average (131% of their mean size), and too low in each. Most of that error is diamond's, as silicon has almost no barrier. RPBE has no dispersion term, so can put a state that dispersion binds, as it does a large adsorbed molecule, far too high. The methods' agreement is therefore also counted without it."], "members": [{"member": "CH₃(g) + H* → CH₄(g)", "note": "Its own record lists a doubt.", "r²SCAN+rVV10": 0.08, "HSE06-D3(BJ)": 0.11, "rev-vdW-DF2": -0.06, "RPBE": -0.1}, {"member": "H(g) + H* → H₂(g)", "r²SCAN+rVV10": 0.09, "HSE06-D3(BJ)": 0.33, "rev-vdW-DF2": -0.03, "RPBE": -0.02}, {"member": "NH₂(g) + H* → NH₃(g)", "note": "Its own record lists a doubt.", "r²SCAN+rVV10": -0.05, "HSE06-D3(BJ)": 0.0, "rev-vdW-DF2": -0.2, "RPBE": -0.21}], "agreement": {"margin": 0.03, "all methods but RPBE": {"on_each_member's_sign": {"agree": 0, "disagree": 1, "too_close_to_tell": 2}, "on_each_pair's_order": {"agree": 2, "disagree": 0, "too_close_to_tell": 1}}, "all methods": {"on_each_member's_sign": {"agree": 0, "disagree": 1, "too_close_to_tell": 2}, "on_each_pair's_order": {"agree": 2, "disagree": 0, "too_close_to_tell": 1}}, "HSE06-D3(BJ) against r²SCAN+rVV10": {"on_each_member's_sign": {"agree": 2, "disagree": 0, "too_close_to_tell": 1}, "on_each_pair's_order": {"agree": 2, "disagree": 0, "too_close_to_tell": 1}, "mean_difference": 0.107, "mean_absolute_difference_as_percent_of_the_mean_size": 145.5, "mean_absolute_difference_in_changes_between_members_as_percent_of_their_mean_size": 150.0}, "rev-vdW-DF2 against r²SCAN+rVV10": {"on_each_member's_sign": {"agree": 1, "disagree": 1, "too_close_to_tell": 1}, "on_each_pair's_order": {"agree": 2, "disagree": 0, "too_close_to_tell": 1}, "mean_difference": -0.137, "mean_absolute_difference_as_percent_of_the_mean_size": 186.4, "mean_absolute_difference_in_changes_between_members_as_percent_of_their_mean_size": 21.4}, "RPBE against r²SCAN+rVV10": {"on_each_member's_sign": {"agree": 1, "disagree": 1, "too_close_to_tell": 1}, "on_each_pair's_order": {"agree": 2, "disagree": 0, "too_close_to_tell": 1}, "mean_difference": -0.15, "mean_absolute_difference_as_percent_of_the_mean_size": 204.5, "mean_absolute_difference_in_changes_between_members_as_percent_of_their_mean_size": 50.0}}}]}